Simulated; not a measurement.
{"material": "amorphous Sb₂Te₃", "nominal_atomic_percent": {"Sb": 40.0, "Te": 60.0}, "how_its_cells_were_made": "A learned potential (a NEP) cooled 6 melts of about 100 atoms (starting temperature 1200 K) at 2.1 to 6.3 K/ps, under 0.3 GPa, and another, PET-MAD, annealed them. VASP, in r²SCAN+rVV10 without spin, then relaxed each glass's atoms and volume at 0 K. The melts were cooled under a load, which was chosen to bring six trial glasses near their measured densities. So fast a quench leaves more disorder than a real glass has, and the composition may really crystallise or unmix.", "remarks": ["Some of these results are doubtful; see the notes after them."], "cell": "Number 1 of 5. One cell's values scatter about the glass's.", "atoms_in_the_cell": {"Sb": 40, "Te": 60}, "structure": {"method": "A learned potential's quench, last relaxed in r²SCAN+rVV10 by our DFT code.", "cubic_cell_side_angstrom": 15.306, "positions_angstrom": {"Sb": [[6.88, 9.31, 15.2], [9.7, 1.55, 8.48], [7.8, 7.77, 11.32], [2.7, 3.2, 0.87], [5.92, 7.96, 6.99], [15.25, 10.35, 9.5], [6.19, 1.05, 0.09], [10.57, 4.6, 11.91], [13.81, 11.26, 2.35], [1.69, 4.09, 12.22], [9.87, 1.02, 1.79], [11.81, 0.58, 13.6], [10.53, 8.96, 1.72], [11.98, 7.66, 8.29], [8.58, 13.92, 2.98], [6.04, 2.89, 6.29], [4.72, 14.06, 9.47], [3.35, 0.58, 13.47], [2.1, 13.26, 10.52], [4.47, 14.98, 4.61], [10.32, 10.7, 13.15], [14.21, 7.73, 12.19], [7.24, 13.31, 6.84], [2.74, 7.09, 10.02], [0.81, 5.72, 3.68], [14.54, 11.94, 6.65], [6.54, 11.64, 11.73], [11.05, 13.85, 6.64], [3.59, 11.33, 7.0], [8.65, 5.35, 8.4], [12.13, 4.89, 5.4], [14.11, 4.7, 14.74], [5.2, 6.04, 3.14], [2.55, 12.42, 2.32], [0.37, 2.1, 5.87], [13.51, 14.08, 10.17], [1.51, 10.69, 14.22], [7.78, 7.03, 4.15], [7.98, 4.66, 0.37], [14.0, 1.72, 3.52]], "Te": [[14.99, 8.8, 1.35], [9.62, 5.76, 2.4], [3.9, 9.98, 0.81], [4.99, 12.16, 4.48], [8.89, 0.55, 14.47], [8.94, 10.69, 10.53], [11.26, 13.64, 11.95], [6.9, 2.7, 8.93], [5.98, 14.08, 1.71], [7.99, 12.04, 14.2], [8.08, 0.27, 5.18], [11.36, 3.83, 14.61], [5.95, 6.47, 9.37], [2.35, 6.89, 12.78], [0.85, 13.94, 7.8], [0.36, 12.88, 0.36], [13.5, 7.79, 5.37], [14.78, 4.71, 6.54], [11.55, 8.07, 11.2], [11.14, 11.59, 0.9], [11.92, 9.77, 4.31], [6.74, 2.8, 2.21], [14.5, 10.98, 12.16], [8.45, 4.41, 5.72], [11.63, 4.77, 8.38], [2.71, 10.52, 9.87], [3.83, 0.59, 7.44], [8.92, 14.14, 9.08], [2.21, 3.25, 4.04], [15.26, 7.53, 9.27], [9.32, 8.13, 14.16], [1.04, 10.68, 3.95], [5.48, 9.05, 12.38], [1.84, 14.93, 3.72], [14.06, 4.82, 11.83], [12.19, 11.85, 8.34], [4.5, 5.35, 6.17], [12.66, 0.71, 8.27], [3.87, 8.61, 3.37], [13.31, 13.66, 4.72], [4.23, 3.38, 13.66], [3.52, 12.51, 13.22], [14.29, 1.07, 11.96], [9.19, 11.69, 5.69], [12.34, 15.12, 0.99], [3.17, 8.53, 6.52], [1.91, 5.88, 0.95], [13.03, 7.7, 14.97], [2.57, 4.33, 9.54], [11.56, 2.04, 4.87], [7.74, 4.99, 12.19], [5.83, 6.48, 0.25], [0.37, 2.07, 15.04], [7.91, 9.64, 2.66], [9.4, 8.07, 7.37], [13.74, 4.49, 2.74], [5.53, 0.36, 11.65], [6.06, 10.7, 8.32], [9.79, 1.91, 11.27], [1.7, 1.1, 11.2]]}}, "density": {"method": "The volume that VASP's r²SCAN+rVV10 gave after the learned potential's quench.", "known_error": "It was about 4% under the measured density in 32 chalcogenide glasses and films.", "g_per_cm3": 5.8}, "thermal_conductivity": {"method": "Calculated by the harmonic theory of Allen and Feldman, in r²SCAN+rVV10 without spin, by our plane-wave PAW DFT code. That relaxed the cell's atoms again at its volume, to 0.003 eV/Å, and found its force constants by perturbation theory, at 300 eV and Γ. They were interpolated to 4×4×4 wavevectors. The long-ranged forces of the Born charges are left out in this cell, where the filled and empty levels at that k-point, which may be a defect's, lie within 0.5 eV, and the levels there are smeared by 0.05 eV. A mode's diffusivity sums its couplings to the others by the heat flux, and we gave that sum's delta function a Gaussian's standard deviation of 0.26 meV, which is four spacings of the lower half of the modes. The modes have Bose–Einstein statistics, and the structure is frozen at every temperature. Anharmonicity, the long free paths of sound waves, any electrons' heat and a film's interfaces are left out.", "known_error": "It usually reads low, and it failed its check on changes. For about 35 chalcogenide glasses and films at room temperature, it gave a median of about 0.75 of the measured value, and 0.6 to 1.15 for eight in ten. Most bulk selenides read about 0.7, as did Ge₂Sb₂Te₅, the best-measured film, while one laboratory's films and two Te-rich glasses mostly read high. It followed the changes among bulk Ge–Ga–Se glasses, but among like tellurides it did worse than assuming none. Other temperatures are unchecked, and many such glasses soften or crystallise below 600 K.", "cautions": ["Some of these results are doubtful; see the notes after them."], "at_300_k_w_per_m_k": 0.159, "along_x_y_and_z_at_300_k_w_per_m_k": [0.159, 0.153, 0.164], "by_temperature_w_per_m_k": {"100 K": 0.149, "150 K": 0.155, "200 K": 0.157, "250 K": 0.158, "300 K": 0.159, "400 K": 0.16, "500 K": 0.16, "600 K": 0.16}, "notes_on_the_results": {"cautions": ["In this cell, some interpolated modes away from Γ are imaginary, and are left out."]}}, "notes_on_the_results": {"remarks": ["5 of the 6 melts showed Bragg peaks at first, and ended amorphous only when cooled again, faster.", "1 of the 6 melts ended with crystallites or stacked layers, and is left out."]}, "run_times": ["r²SCAN+rVV10 relaxation, perturbation theory and Allen–Feldman sums in our DFT code (100 atoms): 3,586 s on 16 vCPUs (AMD EPYC)."]}